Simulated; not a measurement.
{"material": "amorphous SiO₂/largely crystalline HfO₂ with an oxide layer of 75% Ta and 25% Pm", "family": "dipole layers between amorphous silica and largely crystalline hafnia", "design": {"dopant": "Pm", "codopant": "Ta", "share": 75}, "added_cations_1e14_per_cm2": {"Pm": 1.81, "Ta": 5.44}, "method": "Learned potentials made this structure. NEP89 quenched the two films, and PET-MAD relaxed them, and then, with every mass set to 25 u, melted the middle of the stack at 5000 K, held it at 3200 K for 4.5 ps, cooled it to 1400 K in 9 ps and then to 100 K, and relaxed it. r²SCAN in our DFT code at 500 eV (PAW, Γ point, dipole correction) then relaxed it for up to 12 steps, towards 0.12 eV/Å. Atoms tagged 0 stayed where the potentials put them, and those tagged 2 moved as one body. The undoped stacks' and crystalline oxides' values were calculated beforehand in our DFT code, with the same PAW files. A threshold shift is the vacuum step of a blank, which is the same stack with a layer of HfO₂, less this stack's. The learned potential is poor for open 4f shells, so it melted La in place of Pm, and only the DFT relaxation tells the two apart. There Pm is trivalent, with its 4f electrons held in the core, so their levels are left out of the gap.", "check_against_measurements": "This method missed its check: for six elements, differences between mean shifts were 0.32 V off, where 0.25 was allowed and predicting no change gives 0.44. That supports a large change's direction, and not its size. The other quantities are unchecked. No measured shift was compared for Pm.", "limits": "There is no silicon channel, gate metal or fixed charge, and the layer was put at the interface by hand. The potentials have no explicit long-range electrostatics. PET-MAD's energies favour large dipoles more than r²SCAN's do, so it probably exaggerates differences between layers. The slab's free faces can set its gap. The melt's height is fixed by an assumed volume for each oxide, which the added thickness mostly repeats.", "note": "This is one small glass. Its step scatters from glass to glass by 0.6 to 1.2 V, depending on the layer, so only the mean of many is a prediction. A state's shares are as our DFT code divides it among the atoms, and another division would give other shares.", "caution": "Some of these results are doubtful; see the notes after them.", "zero_of_the_shifts": "The blank only adds HfO₂ to HfO₂, which should shift nothing, yet its vacuum step lies 0.26 ± 0.05 V from that of the stack with no layer, for an unknown cause. So the zero of these shifts is unsure by about that much, and those from the blank were mostly more negative than the measured ones. This layer's mean shift is negative from the blank and positive from the stack with no layer, so the calculation doesn't show which way it moves a threshold.", "threshold_shift_of_all_cells_V": {"mean": -0.23, "standard_error": 0.068, "cells": 128, "mean_from_the_stack_with_no_layer": 0.035}, "r2SCAN": {"vacuum_step_hafnia_less_silica_eV": -1.922, "slab_gap_eV": 3.628, "highest_filled_state_shares": {"O": 0.95, "Si": 0.03, "Hf": 0.0, "Ta": 0.0, "Pm": 0.02}, "lowest_empty_state_shares": {"O": 0.35, "Si": 0.0, "Hf": 0.1, "Ta": 0.55, "Pm": 0.0}, "threshold_shift_V": 0.751, "largest_force_left_eV_per_angstrom": 0.613, "dopants": {"Pm": {"effective_coordination_number": 5.84, "oxygen_bond_angstrom": 2.387, "share_of_its_oxygens_on_Si": 0.64, "share_of_its_oxygens_on_Hf": 0.64}, "Ta": {"effective_coordination_number": 5.29, "oxygen_bond_angstrom": 1.954, "share_of_its_oxygens_on_Si": 0.37, "share_of_its_oxygens_on_Hf": 0.6}}, "Si_O_Si_bridges": 39, "oxygens_on_one_Si": 18, "O_O_bonds": 0}, "structure_from_the_learned_potentials": {"cell_angstrom": [10.5, 10.5, 30.0], "elements": "O O O O O Si Si O O O O O O O Si O O Si O O O Si Si Si Si O O Si O O O Si O Si O O O O O O O Si O O O Si O Si O O Si Si O O Si O Si O O Si Si O O O Si O Si O O Si O Si Hf Hf Hf Hf Hf O O O O Hf O O Hf O Hf Hf Hf O O O O Hf O Hf O O O O O O O O O O O O O O O Hf Hf O Hf O Hf O O O Hf O Hf O O O O Hf O Hf O Hf Hf Hf O O O O O O O O O Hf O Ta Ta O Pm O O O Ta O O O Ta O O O O O Ta O Pm O O Ta O O", "tags": "11101111001111100001111010001011000001101101100001000001001011000110000121212121212221212211122211122221221121121221221211112211111121221221221111111111111111111111111111", "positions_angstrom": [[7.701, 4.286, 14.66], [2.518, 7.623, 10.658], [2.37, 4.502, 10.119], [6.349, 4.383, 5.908], [7.013, 8.945, 9.47], [8.71, 3.166, 15.129], [3.179, 2.428, 13.709], [5.521, 5.924, 11.985], [3.03, 7.819, 6.26], [0.044, 4.913, 8.638], [10.47, 0.421, 9.882], [9.534, 2.371, 13.998], [8.236, 10.097, 11.63], [7.733, 4.83, 11.263], [2.79, 7.648, 12.261], [4.617, 9.996, 6.428], [5.6, 1.878, 5.914], [1.66, 4.864, 8.694], [2.139, 3.711, 7.662], [4.194, 2.893, 14.866], [7.617, 7.463, 11.578], [7.809, 3.262, 10.889], [2.467, 8.868, 9.591], [7.954, 4.515, 6.172], [6.775, 6.154, 11.05], [3.749, 8.804, 8.609], [10.024, 2.492, 7.594], [2.183, 3.877, 6.041], [6.49, 2.881, 10.057], [4.959, 3.397, 7.987], [1.413, 7.958, 13.118], [5.091, 5.416, 17.3], [3.728, 3.622, 5.611], [8.817, 10.15, 6.308], [9.662, 0.844, 5.576], [1.021, 2.878, 5.446], [1.15, 9.013, 8.607], [3.414, 3.354, 12.381], [6.458, 6.422, 9.455], [2.187, 6.271, 8.099], [1.189, 4.773, 18.849], [2.871, 3.135, 10.841], [5.723, 0.973, 8.387], [9.502, 8.466, 10.057], [2.388, 10.19, 10.57], [6.803, 7.678, 8.459], [1.872, 5.429, 5.633], [10.202, 9.527, 9.09], [5.679, 7.827, 7.29], [3.956, 8.76, 12.531], [5.149, 3.364, 6.36], [10.038, 2.383, 5.966], [9.385, 9.998, 7.809], [8.171, 4.303, 7.787], [5.798, 0.552, 6.804], [3.985, 2.274, 10.062], [9.48, 3.697, 8.536], [8.848, 3.365, 5.426], [0.422, 0.439, 12.392], [4.233, 8.568, 7.095], [8.047, 8.776, 10.752], [9.13, 3.087, 9.965], [7.244, 10.468, 6.425], [8.555, 5.945, 5.655], [9.135, 7.288, 6.375], [1.563, 2.211, 10.949], [5.31, 2.346, 9.144], [8.223, 7.359, 7.734], [0.26, 7.228, 6.552], [1.817, 6.752, 6.588], [8.934, 8.699, 5.573], [1.144, 0.665, 10.951], [0.89, 1.391, 24.138], [5.162, 4.866, 20.506], [3.485, 3.141, 23.053], [10.46, 8.396, 20.435], [8.733, 6.641, 23.03], [3.764, 1.671, 18.898], [2.368, 4.89, 22.758], [8.95, 6.614, 20.956], [7.613, 4.892, 22.745], [3.299, 8.491, 16.898], [4.856, 3.145, 24.526], [7.298, 10.135, 24.563], [6.15, 1.389, 24.149], [9.002, 10.098, 20.854], [3.486, 6.643, 23.05], [4.17, 1.951, 16.806], [8.731, 10.141, 23.029], [2.042, 3.138, 24.574], [5.675, 5.991, 15.95], [3.13, 6.301, 13.168], [4.071, 8.871, 18.808], [6.15, 4.891, 24.146], [10.1, 3.14, 24.505], [0.894, 4.888, 24.14], [7.921, 2.206, 12.085], [9.05, 3.151, 20.818], [2.867, 10.449, 17.129], [4.895, 1.397, 22.568], [4.895, 8.391, 22.566], [7.299, 6.641, 24.561], [2.041, 6.641, 24.567], [3.748, 10.254, 20.88], [7.614, 8.39, 22.742], [10.142, 1.394, 22.548], [6.359, 6.591, 20.826], [1.052, 3.209, 20.776], [10.143, 8.395, 22.55], [3.382, 0.853, 13.445], [5.145, 0.576, 15.722], [6.152, 8.388, 24.145], [7.197, 0.22, 15.545], [7.298, 3.142, 24.563], [0.894, 8.392, 24.138], [3.754, 6.734, 20.799], [3.483, 10.144, 23.049], [4.854, 10.144, 24.521], [7.78, 2.081, 16.012], [2.039, 10.141, 24.57], [2.509, 10.278, 19.212], [8.818, 5.211, 18.884], [5.212, 1.427, 20.386], [6.3, 10.175, 20.634], [10.101, 6.642, 24.504], [4.854, 6.642, 24.526], [0.938, 6.581, 20.658], [5.17, 8.479, 20.442], [9.034, 8.198, 19.011], [2.435, 6.435, 19.271], [3.686, 3.039, 20.95], [10.218, 4.847, 20.418], [8.731, 3.142, 23.03], [10.227, 1.363, 20.423], [2.367, 1.393, 22.755], [10.142, 4.889, 22.552], [6.58, 8.238, 18.966], [2.369, 8.394, 22.757], [4.893, 4.896, 22.567], [9.895, 3.548, 16.28], [10.098, 10.147, 24.503], [7.614, 1.39, 22.752], [6.3, 10.066, 13.692], [7.698, 10.117, 19.02], [0.991, 10.114, 20.586], [7.73, 6.746, 19.424], [9.126, 0.853, 12.832], [1.686, 7.73, 15.994], [5.567, 4.909, 13.999], [3.639, 4.67, 19.198], [6.24, 3.216, 20.336], [6.292, 1.167, 18.582], [2.328, 3.146, 19.373], [8.987, 1.228, 18.852], [8.768, 10.385, 14.34], [5.106, 3.721, 17.222], [1.234, 3.854, 15.71], [4.311, 8.562, 15.239], [0.308, 5.348, 14.625], [3.826, 6.516, 17.631], [2.305, 2.998, 17.117], [7.684, 9.721, 17.065], [1.665, 6.604, 14.511], [1.283, 1.507, 19.031], [7.648, 3.114, 18.291], [1.679, 2.707, 14.321], [1.628, 8.314, 18.832], [4.534, 9.884, 13.936], [2.605, 5.177, 15.53], [6.189, 5.506, 18.593]]}, "structure_after_r2SCAN": {"cell_angstrom": [10.5, 10.5, 30.0], "elements": "O O O O O Si Si O O O O O O O Si O O Si O O O Si Si Si Si O O Si O O O Si O Si O O O O O O O Si O O O Si O Si O O Si Si O O Si O Si O O Si Si O O O Si O Si O O Si O Si Hf Hf Hf Hf Hf O O O O Hf O O Hf O Hf Hf Hf O O O O Hf O Hf O O O O O O O O O O O O O O O Hf Hf O Hf O Hf O O O Hf O Hf O O O O Hf O Hf O Hf Hf Hf O O O O O O O O O Hf O Ta Ta O Pm O O O Ta O O O Ta O O O O O Ta O Pm O O Ta O O", "tags": "11101111001111100001111010001011000001101101100001000001001011000110000121212121212221212211122211122221221121121221221211112211111121221221221111111111111111111111111111", "positions_angstrom": [[7.04, 4.18, 14.3], [2.472, 7.526, 10.544], [2.349, 4.485, 10.118], [6.349, 4.383, 5.908], [7.007, 8.964, 9.461], [8.102, 3.324, 15.124], [2.839, 2.422, 13.605], [5.403, 5.945, 11.944], [3.03, 7.819, 6.26], [0.044, 4.913, 8.638], [10.427, 0.404, 9.923], [9.305, 2.495, 14.317], [8.185, 10.098, 11.693], [7.678, 4.875, 11.218], [2.538, 7.534, 12.164], [4.617, 9.996, 6.428], [5.6, 1.878, 5.914], [1.66, 4.864, 8.694], [2.139, 3.711, 7.662], [3.69, 2.883, 14.884], [7.548, 7.491, 11.586], [7.792, 3.316, 10.883], [2.455, 8.847, 9.583], [7.954, 4.515, 6.172], [6.696, 6.182, 11.066], [3.749, 8.804, 8.609], [10.024, 2.492, 7.594], [2.183, 3.877, 6.041], [6.474, 2.826, 10.109], [4.959, 3.397, 7.987], [1.05, 7.833, 12.792], [4.089, 5.421, 17.124], [3.728, 3.622, 5.611], [8.817, 10.15, 6.308], [9.662, 0.844, 5.576], [1.021, 2.878, 5.446], [1.15, 9.013, 8.607], [3.371, 3.378, 12.352], [6.419, 6.45, 9.462], [2.187, 6.271, 8.099], [0.131, 4.916, 18.661], [2.84, 3.104, 10.81], [5.723, 0.973, 8.387], [9.476, 8.484, 10.072], [2.305, 10.12, 10.627], [6.803, 7.678, 8.459], [1.872, 5.429, 5.633], [10.202, 9.527, 9.09], [5.679, 7.827, 7.29], [3.655, 8.645, 12.557], [5.149, 3.364, 6.36], [10.038, 2.383, 5.966], [9.385, 9.998, 7.809], [8.171, 4.303, 7.787], [5.798, 0.552, 6.804], [3.966, 2.254, 10.042], [9.48, 3.697, 8.536], [8.848, 3.365, 5.426], [0.31, 0.486, 12.462], [4.233, 8.568, 7.095], [8.015, 8.788, 10.757], [9.115, 3.11, 9.973], [7.244, 10.468, 6.425], [8.555, 5.945, 5.655], [9.135, 7.288, 6.375], [1.55, 2.165, 10.955], [5.307, 2.343, 9.144], [8.223, 7.359, 7.734], [0.26, 7.228, 6.552], [1.817, 6.752, 6.588], [8.934, 8.699, 5.573], [1.081, 0.629, 11.013], [-0.221, 1.499, 23.95], [4.037, 4.966, 20.32], [2.373, 3.249, 22.866], [9.379, 8.494, 20.238], [7.622, 6.749, 22.842], [2.631, 1.725, 18.77], [1.257, 4.998, 22.57], [7.866, 6.718, 20.772], [6.502, 5.0, 22.558], [2.375, 8.51, 16.661], [3.744, 3.253, 24.339], [6.186, 10.243, 24.376], [5.038, 1.497, 23.962], [7.897, 10.196, 20.665], [2.374, 6.751, 22.863], [3.448, 1.864, 16.78], [7.62, 10.249, 22.841], [0.931, 3.246, 24.387], [4.856, 5.86, 15.812], [2.76, 6.184, 13.088], [2.841, 8.755, 18.708], [5.039, 4.999, 23.959], [8.988, 3.248, 24.317], [-0.217, 4.996, 23.952], [7.986, 2.295, 12.124], [7.943, 3.29, 20.649], [2.08, 10.505, 16.949], [3.784, 1.505, 22.38], [3.784, 8.499, 22.379], [6.187, 6.749, 24.373], [0.929, 6.749, 24.379], [2.63, 10.327, 20.681], [6.503, 8.498, 22.555], [9.031, 1.502, 22.361], [5.268, 6.718, 20.683], [-0.061, 3.286, 20.5], [9.031, 8.503, 22.362], [3.107, 0.867, 13.235], [4.545, 0.579, 15.601], [5.04, 8.496, 23.957], [6.638, 0.403, 15.463], [6.187, 3.25, 24.375], [-0.217, 8.5, 23.95], [2.664, 6.804, 20.636], [2.372, 10.252, 22.862], [3.743, 10.252, 24.334], [7.164, 2.275, 16.034], [0.928, 10.249, 24.383], [1.391, 10.342, 19.015], [7.701, 5.301, 18.719], [4.066, 1.55, 20.225], [5.172, 10.315, 20.408], [8.99, 6.75, 24.317], [3.743, 6.75, 24.339], [-0.126, 6.687, 20.467], [4.064, 8.567, 20.273], [7.908, 8.308, 18.864], [1.368, 6.581, 19.063], [2.569, 3.155, 20.754], [9.145, 4.954, 20.211], [7.62, 3.25, 22.842], [9.14, 1.494, 20.227], [1.255, 1.501, 22.567], [9.031, 4.997, 22.364], [5.456, 8.355, 18.784], [1.258, 8.502, 22.569], [3.781, 5.004, 22.38], [9.189, 4.007, 16.19], [8.987, 10.255, 24.316], [6.502, 1.498, 22.564], [5.912, 10.001, 13.716], [6.636, 10.195, 18.883], [-0.111, 10.236, 20.413], [6.618, 6.848, 19.265], [8.999, 0.872, 12.882], [0.87, 7.702, 15.654], [4.922, 4.878, 13.834], [2.537, 4.788, 19.011], [5.129, 3.299, 20.162], [5.067, 1.283, 18.263], [1.23, 3.243, 19.067], [7.783, 1.402, 18.758], [8.364, 10.6, 14.415], [4.17, 3.737, 17.254], [0.423, 3.73, 15.287], [3.623, 8.609, 15.228], [-0.302, 5.287, 14.116], [2.847, 6.546, 17.375], [1.357, 3.016, 16.9], [6.883, 9.823, 16.959], [1.062, 6.495, 14.226], [0.154, 1.57, 18.781], [6.503, 3.258, 18.225], [1.281, 2.657, 13.952], [0.41, 8.436, 18.637], [4.12, 9.874, 13.913], [1.824, 5.071, 15.326], [5.104, 5.615, 18.486]]}, "notes_on_the_results": {"known_limit": "Where our DFT code holds a lanthanide's 4f shell in the core, it uses pslibrary's PAW files with an added f projector. That projector was set by agreement with VASP, so a repeat in VASP isn't wholly independent. "}, "run_times": ["melt and quench of 2 cells with the learned potential PET-MAD, 64 runs (170 atoms): 2,063 to 6,745 s each on 4 vCPUs (AMD EPYC, Intel Xeon).", "r²SCAN relaxation in our DFT code, 128 runs (170 atoms): 132 to 729 s each on 16 vCPUs (AMD EPYC, Intel Xeon).", "HSE06 single point in our DFT code, 4 runs (170 atoms): 686 to 1,830 s each on 16 vCPUs (AMD EPYC, Intel Xeon)."]}